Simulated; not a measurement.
{"formula": "W0.75Cr0.25Te2", "space_group": "P6_3/mmc", "property": "random alloy", "of": {"alloy": "W1-xCrxTe2", "x": 0.25}, "method": {"name": "r²SCAN+rVV10 on a special quasirandom cell of 48 atoms, at 0 K and without the entropy of mixing; the gap is HSE06's without spin–orbit coupling, from that cell's highest filled level to its lowest empty one", "program": "The DFT code, and icet 4.0 for the arrangement", "known_error": "In our tests on 44 magnetic insulators of 3d metals, HSE06 missed the measured gap, mostly an edge of absorption, by 0.7 eV on average, and was usually too wide."}, "notes": ["The gap is that of one small arrangement, whose outermost levels may lie on a few atoms, so it can differ in a larger cell.", "Without a U, r²SCAN's gap in a compound with moments on an open d shell can be several times too narrow, or missing.", "HSE06 can hold up the moments of an open d shell, and open a false gap in a compound that is really a metal, or make a real gap far too wide.", "r²SCAN+rVV10 can choose the wrong magnetic order for an end member, or give one to a crystal that really has none.", "Spin–orbit coupling is left out, though it is strong on W, and can change or remove the moments, and with them the order and any gap.", "The cell holds only 4 Cr atoms, so it is a rough stand-in for a random alloy.", "The distances are means over each shared site's 6 nearest atoms.", "The formation energy is relative to bcc W, antiferromagnetic bcc Cr and trigonal Te."], "structure": {"cell": {"a": 3.562, "c": 14.118}, "sites": [[{"W": 0.75, "Cr": 0.25}, "2c", "1/3", "2/3", 0.25], ["Te", "4f", "1/3", "2/3", 0.6244]], "relaxed_in": "r²SCAN+rVV10", "starting_structure": "one between the relaxed WTe2 and CrTe2, both begun in the structure of WTe2, which is a calculated one from the Materials Project"}, "values": {"band_gap_eV": 0.56, "mixing_energy_meV_per_atom": 29.0, "interaction_parameter_eV_per_shared_site": 0.464, "formation_energy_eV_per_atom": -0.092, "net_spin_moment_μB_per_atom": 0.0, "mean_sizes_of_spin_moments_in_atomic_spheres_μB": {"W": 0.2, "Cr": 2.48}, "density_g_per_cm3": 8.69, "volume_Å3_per_atom": 25.85, "volume_above_vegards_law_percent": 0.1, "mean_nearest_neighbour_distances_Å": {"W–Te": 2.73, "Cr–Te": 2.69}}, "ground_state": {"method": "r²SCAN+rVV10", "program": "dft", "energy_above_hull_meV_per_atom": 90}, "notes_on_the_results": {"notes": ["By a learned potential, WTe2 would distort in this structure and gain 4 meV per atom. Its energy and volume leave that out, while the alloy's cell was free to distort, so the mixing energy may be too low, and the departure from Vegard's law may be the distortion's.", "Among measured and predicted phases the hull is of WTe2 (Pmn2_1), Cr5Te8 (C2/m) and Te, and lies 61 meV per atom below the end members in this structure, from which the mixing energy is taken.", "The cell's spins were started in the antiferromagnetic order that was found for CrTe2. No other start was tried, so a lower state may exist, and a real alloy's spins may be disordered. The mixing energy is taken from each end member's own lowest state, which for WTe2 has no moments.", "The search for the arrangement kept half of the Cr atoms on the sites of each direction of spin, as a random alloy has them on average.", "The structure is the supercell's average, in WTe2's symmetry, and the atoms lie up to 0.16 Å from its sites. A learned potential took the relaxation's first steps, and DFT finished it."]}, "run_times": {"this_property": ["r²SCAN+rVV10 single point, 2 runs (6 atoms): 9 s (72 k-points) and 11 s (98 k-points, spin-polarised) on 4 vCPUs (AMD EPYC).", "r²SCAN+rVV10 single point (48 atoms, 45 k-points, spin-polarised): 5.5 min on 16 vCPUs (Intel Xeon).", "r²SCAN+rVV10 relaxation, 2 runs (6 atoms): 14 s (363 k-points, 4 steps) and 15 s (98 k-points, 7 steps) on 4 vCPUs (AMD EPYC).", "r²SCAN+rVV10 relaxation (48 atoms, 18 k-points, spin-polarised, 4 steps): 2.8 min on 16 vCPUs (Intel Xeon).", "r²SCAN+rVV10 single point with band energies, 3 runs (6 atoms, 98 k-points): from 8 s (bands at 14 k-points) to 13 s (bands at 53 k-points) on 4 vCPUs (AMD EPYC), summing to 31 s.", "r²SCAN+rVV10 single point with band energies, 3 runs (48 atoms, 45 k-points, spin-polarised): from 8.0 min (bands at 15 k-points) to 32 min (bands at 112 k-points) on 16 vCPUs (Intel Xeon), summing to 48 min.", "r²SCAN+rVV10+SOC single point with band energies (6 atoms, 72 k-points, bands at 9 k-points): 20 s on 4 vCPUs (AMD EPYC).", "r²SCAN+rVV10+SOC single point with band energies (6 atoms, 72 k-points, with a search for the band edges over many further k-points): 5 s on 16 vCPUs (AMD EPYC).", "The learned potential PET-OMat, first guess at the structure, which DFT may not use (6 atoms): 9 s on 4 vCPUs (Intel Xeon).", "r²SCAN+rVV10 single point, 12 runs (6 atoms): from 8 s (98 k-points, spin-polarised) to 15 s (324 k-points, spin-polarised, light settings) on 4 vCPUs (AMD EPYC), summing to 2.0 min.", "r²SCAN+rVV10 single point, 12 runs (spin-polarised): from 8 s (12 atoms, 162 k-points, light settings) to 32 s (24 atoms, 108 k-points, light settings) on 16 vCPUs (AMD EPYC), summing to 3.5 min.", "r²SCAN+rVV10 relaxation, 13 runs (spin-polarised): from 9 s (6 atoms, 300 k-points, 5 steps) to 3.6 min (24 atoms, 64 k-points, 17 steps) on 16 vCPUs (AMD EPYC), summing to 12 min.", "r²SCAN+rVV10 relaxation, 2 runs (6 atoms, spin-polarised): 9 s (98 k-points, 2 steps) and 25 s (128 k-points, 6 steps) on 4 vCPUs (AMD EPYC).", "r²SCAN+rVV10 single point with band energies, 5 runs (24 atoms, 192 k-points, spin-polarised): from 43 s (bands at 9 k-points) to 1.7 min (bands at 62 k-points) on 16 vCPUs (AMD EPYC), summing to 6.4 min.", "The learned potential PET-OMat, relaxations of the shaken end members, with the choice of their supercell (48 atoms): 77 s on 4 vCPUs (Intel Xeon).", "icet and the learned potential PET-OMat, search for a special quasirandom structure, and its relaxation to start DFT from, 2 runs (48 atoms): 83 to 97 s each on 4 vCPUs.", "r²SCAN+rVV10 relaxation, unconverged (48 atoms, 18 k-points, spin-polarised, 6 steps): 11 min on 16 vCPUs (Intel Xeon).", "HSE06 single point with band energies (48 atoms, 6 k-points, bands at 3 k-points, spin-polarised): 6.6 min on 32 vCPUs (Intel Xeon).", "PBEsol+U single point (48 atoms, 4 k-points, spin-polarised): 3.8 min on 4 vCPUs (Intel Xeon).", "PBEsol+U single point, 5 runs (48 atoms, 4 k-points, spin-polarised): 39 to 46 s each on 16 vCPUs (Intel Xeon), summing to 3.5 min.", "PBEsol+U search for the lowest filling of the orbitals (48 atoms, 4 k-points, spin-polarised, light settings): 73 min on 4 vCPUs (Intel Xeon).", "HSE06 single point with band energies, out of memory (48 atoms, 6 k-points, bands at 3 k-points, spin-polarised): 48 min on 32 vCPUs (Intel Xeon).", "Together these used 59 vCPU-hours.", "Of these, the runs added for a random alloy's supercell (methods run: r²SCAN+rVV10, a learned potential, HSE06, PBEsol+U) used 59 vCPU-hours.", "A calculation may also rest on runs that weren't added for it.", "Its runs, timed or not, include those on its pure end members."]}}